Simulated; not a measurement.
{"formula": "NaCuHf2Se5", "space_group": "Cmcm", "property": "band gap", "method": {"name": "HSE06, without phonons or spin–orbit coupling, but for the values that name the coupling", "program": "dft", "known_error": "In our tests on nine compounds of Cu with an early transition metal, HSE06 was usually too wide, by 0.3 eV on average, and in two such oxides of Ag it was within 0.25."}, "notes": ["The change that spin–orbit coupling makes to the gap is from HSE06 made self-consistent with it.", "Coordinates of k are in the reciprocal axes of the conventional cell."], "structure": {"cell": {"a": 3.795, "b": 13.787, "c": 16.299}, "sites": [["Na", "4c", 0, 0.0292, 0.25], ["Cu", "4c", 0, 0.3159, 0.25], ["Hf", "8f", 0, 0.2127, 0.599], ["Se", "4c", 0, 0.7038, 0.25], ["Se", "8f", 0, 0.1576, 0.0586], ["Se", "8f", 0, 0.4181, 0.1307]], "relaxed_in": "r²SCAN", "starting_structure": "a measured one from the Crystallography Open Database"}, "values": {"band_gap_eV": 1.26, "gap_type": "indirect", "valence_top_at": "Γ", "conduction_bottom_at": "zone-boundary point k = (0, 1, 0)", "least_direct_gap_eV": 1.3, "least_direct_gap_at": "Γ", "band_gap_with_spin_orbit_eV": 1.19, "least_direct_gap_with_spin_orbit_eV": 1.22}, "ground_state": {"method": "r²SCAN", "program": "dft", "energy_above_hull_meV_per_atom": 0, "band_gap_eV": 0.81, "band_gap_with_spin_orbit_eV": 0.76, "magnetic_order": "none"}, "run_times": {"this_property": ["HSE06 single point with band energies (18 atoms, 40 k-points, bands at 3 k-points): 64 s on 32 vCPUs (AMD EPYC).", "HSE06 single point (18 atoms, 40 k-points): 4.3 min on 32 vCPUs (AMD EPYC).", "HSE06 single point (18 atoms, 12 k-points): 17 s on 16 vCPUs (AMD EPYC).", "HSE06+SOC single point (18 atoms, 12 k-points): 94 s on 32 vCPUs (AMD EPYC).", "Together these used 3.8 vCPU-hours."]}}